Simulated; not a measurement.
{"formula": "Au6Zn5Al", "space_group": "C2/m", "property": "Mössbauer parameters", "of": {"nucleus": "197Au"}, "method": {"name": "r²SCAN", "program": "dft", "known_error": "Those of linear gold(I) were 11 to 38% too small, and those of square-planar gold(III) up to 1.9 mm/s off, most of all where the measured one is near zero."}, "notes": ["Spin–orbit coupling is left out, which can move the gradients at and beside Au. In our tests it moved some heavy elements' by next to nothing, and Bi's in Bi₂Se₃ by over half."], "caution": "Some of these results are doubtful; see the notes after them.", "values": {"sites": {"Au1": {"isomer_shift_mm_per_s": null, "quadrupole_splitting_mm_per_s": 0.5, "Vzz_1e21_V_per_m2": 4.35, "asymmetry": 0.72, "Vzz_axis": "at 53° to its shortest bond (to Al)"}, "Au2": {"isomer_shift_mm_per_s": null, "quadrupole_splitting_mm_per_s": 0.23, "Vzz_1e21_V_per_m2": 2.1, "asymmetry": 0.41, "Vzz_axis": "at 61° to its shortest bond (to Al)"}}}, "structure": {"cell": {"a": 14.111, "b": 6.236, "c": 4.496, "beta": 108.02}, "sites": [["Au", "4g", 0, 0.2548, 0], ["Au", "8j", 0.1634, 0.2524, 0.6275], ["Zn", "2c", 0, 0, 0.5], ["Zn", "4i", 0.1676, 0, 0.1318], ["Zn", "4i", 0.3284, 0, 0.8654], ["Al", "2d", 0, 0.5, 0.5]], "relaxed_in": "r²SCAN", "starting_structure": "a calculated one from the Alexandria database"}, "ground_state": {"method": "r²SCAN", "program": "dft", "energy_above_hull_meV_per_atom": 20, "magnetic_order": "none"}, "notes_on_the_results": {"notes": ["The parameters are for atoms at rest. Velocities are for the γ ray of 77.3 keV. The splitting has the sign of eQVzz, for the ground level's tabulated quadrupole moment Q of +547 mb (Stone, IAEA, INDC(NDS)-0833, 2021). A site's number counts its element's sites in the structure's order.", "At Au1 the isomer shift comes out as +2.17 mm/s.", "At Au1, a coarser mesh of k-points changes the quadrupole splitting by 0.06 mm/s.", "At Au2 the isomer shift comes out as +2.15 mm/s.", "At Au2, a coarser mesh of k-points changes the quadrupole splitting by 0.04 mm/s.", "By Löwdin's projections in the DFT code, Au1's d orbitals hold 9.74 electrons, and dxy + dx²−y² − (dxz + dyz)/2 − dz² is 0.00, with z along the axis of Vzz; Au2's d orbitals hold 9.76 electrons, and dxy + dx²−y² − (dxz + dyz)/2 − dz² is 0.00, with z along the axis of Vzz. These counts move charge from anions to cations, so they compare only between sites with like neighbours, and to about 0.03 electron. A positive imbalance makes Vzz more positive, but uneven p orbitals, which aren't counted, often outweigh it.", "The isomer shift is against a source in Pt, from the density at the nucleus by a straight line that is fitted to the measured shifts of 12 sites. It misses those by nearly a fifth of their range, so the shift isn't given as a value."]}, "run_times": {"this_property": ["r²SCAN single point with electric field gradients (12 atoms, 960 k-points): 2.9 min on 4 vCPUs (Intel Xeon).", "r²SCAN single point with electric field gradients on a coarser k-mesh as a check (12 atoms, 480 k-points): 83 s on 4 vCPUs (Intel Xeon).", "r²SCAN single point (12 atoms, 480 k-points): 22 s on 16 vCPUs (AMD EPYC).", "Together these used 23 vCPU-minutes."]}}